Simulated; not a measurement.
{"formula": "Ba2LaZn", "space_group": "P4mm", "property": "relaxed structure and formation energy", "method": {"name": "r²SCAN", "program": "dft", "known_error": "On alloys and other crystals with few anions or none in our tests, it missed measured formation enthalpies by 0.05 eV per atom and volumes by 1.5% on average. Its competing phases and elements may have used any of our builds. Put on one zero, their energies agreed within 0.13 meV per atom in nine of ten, but about one magnetic run in fifty ended in another state."}, "notes": ["A learned potential took the relaxation's first steps, and DFT finished it. No distortion of lower symmetry was looked for, except any that an order of spins or orbitals brings, so the crystal may be unstable against one.", "The hull is built from a list of measured and predicted phases of these elements, in the same method. Most of those were relaxed by a learned potential and then loosely by DFT, which in a few left the potential's cell as it was.", "The states at the Fermi level are averaged over about 0.1 eV.", "A label such as Ba1 counts that element's sites, in the structure's order.", "The formation energy is relative to bcc Ba, double hcp La and hcp Zn.", "Our list of phases has no other structure of this formula, so none was compared.", "r²SCAN can give a metal moments that are too large, or that the real one lacks, and can choose the wrong order."], "values": {"formation_energy_eV_per_atom": -0.104, "energy_above_hull_meV_per_atom": 60, "cohesive_energy_eV_per_atom": 2.47, "band_gap_eV": 0.0, "states_at_fermi_level_per_eV_per_atom": 0.7, "unenhanced_sommerfeld_coefficient_mJ_per_K2_per_mol_of_atoms": 1.65, "density_g_per_cm3": 4.59, "volume_Å3_per_atom": 43.28, "magnetic_order": "antiferromagnetic", "kind_of_order_is_decided_in_this_method": true, "net_moment_μB_per_formula_unit": 0.0, "dimensions_of_bonding": 3, "is_polar": true, "nearest_neighbours_Å": {"La–Zn": 3.17, "Ba–Zn": 3.54, "Ba–Ba": 4.0}, "neighbours": {"Ba1": "4 Zn at 3.54 Å, 1 La at 3.56 Å and 8 Ba (4 at 4.00 and 4 at 4.79 Å)", "Ba2": "8 Ba (4 at 4.00 and 4 at 4.79 Å) and 4 La at 4.42 Å", "La": "4 Zn at 3.17 Å, 5 Ba (1 at 3.56 and 4 at 4.42 Å) and 4 La at 4.00 Å", "Zn": "4 La at 3.17 Å and 4 Ba at 3.54 Å"}, "lowest_mixture_of_other_formulas": [{"formula": "LaZn", "space_group": "Pm-3m", "share_of_atoms": 0.5, "formation_energy_eV_per_atom": -0.329, "structure_is_from": "the Materials Project"}, {"formula": "Ba", "share_of_atoms": 0.5}], "energy_above_that_mixture_meV_per_atom": 60}, "structure": {"cell": {"a": 4.001, "c": 10.816}, "sites": [["Ba", "1a", 0, 0, 0], ["Ba", "1b", 0.5, 0.5, 0.3568], ["La", "1a", 0, 0, 0.6708], ["Zn", "1b", 0.5, 0.5, 0.8034]], "relaxed_in": "r²SCAN", "before_relaxation": {"source": "a calculated one from the Alexandria database", "space_group": "P4mm", "cell": {"a": 4.033, "c": 10.349}, "sites": [["Ba", "1a", 0, 0, 0], ["Ba", "1b", 0.5, 0.5, 0.3541], ["La", "1a", 0, 0, 0.6516], ["Zn", "1b", 0.5, 0.5, 0.7941]]}}, "run_times": {"relaxation_and_ground_state": ["The learned potential PET-MAD, first guess at the structure, which DFT may not use (4 atoms): 13 s on 4 vCPUs (AMD EPYC).", "r²SCAN single point, 12 runs: from 10 s (4 atoms, 196 k-points, light settings) to 2.0 min (8 atoms, 108 k-points, spin-polarised, light settings) on 4 vCPUs (Intel Xeon), summing to 9.0 min.", "r²SCAN single point, 2 runs (16 atoms, spin-polarised, light settings): 31 s (72 k-points) and 73 s (64 k-points) on 16 vCPUs (Intel Xeon).", "r²SCAN relaxation (4 atoms, 256 k-points, spin-polarised, 6 steps): 85 s on 4 vCPUs (Intel Xeon).", "r²SCAN relaxation, 3 runs (spin-polarised): from 41 s (8 atoms, 128 k-points, 7 steps) to 60 s (4 atoms, 1,296 k-points, 4 steps) on 16 vCPUs, summing to 2.5 min.", "r²SCAN single point with band energies (8 atoms, 648 k-points, bands at 77 k-points, spin-polarised): 65 s on 16 vCPUs (Intel Xeon).", "Together these used 2.1 vCPU-hours."]}}